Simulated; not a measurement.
{"series": "AlN with 6 Ca on cation sites and 6 X on cation sites, in a cell of 48 formula units, stress-free", "what_changes": "the element X", "about": "These values are gathered from the members' own records, and the series may have further members that aren't given here. A pair of members is compared in the methods that have both. The methods disagree on it if two put it in opposite orders, each by more than any stated margin, and it's otherwise too close to tell if one is within that margin. Signs are counted likewise. A percentage is null where the mean size is within the margin. Agreement between methods doesn't show that they're right.", "quantities": [{"quantity": "the rock salt phase's energy over the wurtzite phase's, in meV per formula unit", "methods_and_checks": ["DFT, from structures that the learned potential PET-MAD proposed. Each semilocal functional has its own relaxations, and any other method is a single point on those of r²SCAN+rVV10. Rock salt's cations are always quasi-random. The nearest checks against measurements follow, for r²SCAN+rVV10. The dopant's share past which rock salt is lower than wurtzite, against where it first appears in films: 33% off on 4 values (mark 25%). This missed our marks. It's 49% against 35 to 40% in AlScN, 37% against 58% in ZnMgO, and 19% against 30% in AlCrN."], "members": [{"member": "Ti", "r²SCAN+rVV10": 247.1, "r²SCAN": 292.0, "PBEsol": 158.4, "LDA": 136.5, "HSE06": 259.0}, {"member": "Zr", "r²SCAN+rVV10": 253.2, "r²SCAN": 296.5, "PBEsol": 163.9, "LDA": 147.3, "HSE06": 258.6}, {"member": "Hf", "r²SCAN+rVV10": 241.0, "r²SCAN": 285.8, "PBEsol": 155.4, "LDA": 138.9, "HSE06": 248.7}, {"member": "Si", "r²SCAN+rVV10": 413.2, "r²SCAN": 455.1, "PBEsol": 303.8, "LDA": 289.9, "HSE06": 412.3}, {"member": "Ge", "r²SCAN+rVV10": 403.0, "r²SCAN": 447.5, "PBEsol": 304.9, "LDA": 291.7, "HSE06": 415.1}, {"member": "Sn", "r²SCAN+rVV10": 343.1, "r²SCAN": 387.6, "PBEsol": 261.7, "LDA": 248.6, "HSE06": 358.8}], "agreement": {"margin": 2.0, "all methods": {"on_each_member's_sign": {"agree": 6, "disagree": 0}, "on_each_pair's_order": {"agree": 12, "disagree": 2, "too_close_to_tell": 1}}, "r²SCAN against r²SCAN+rVV10": {"on_each_member's_sign": {"agree": 6, "disagree": 0}, "on_each_pair's_order": {"agree": 15, "disagree": 0}, "mean_difference": 44.0, "mean_absolute_difference_as_percent_of_the_mean_size": 13.9, "mean_absolute_difference_in_changes_between_members_as_percent_of_their_mean_size": 1.4}, "PBEsol against r²SCAN+rVV10": {"on_each_member's_sign": {"agree": 6, "disagree": 0}, "on_each_pair's_order": {"agree": 14, "disagree": 0, "too_close_to_tell": 1}, "mean_difference": -92.1, "mean_absolute_difference_as_percent_of_the_mean_size": 29.1, "mean_absolute_difference_in_changes_between_members_as_percent_of_their_mean_size": 12.6}, "LDA against r²SCAN+rVV10": {"on_each_member's_sign": {"agree": 6, "disagree": 0}, "on_each_pair's_order": {"agree": 13, "disagree": 1, "too_close_to_tell": 1}, "mean_difference": -108.0, "mean_absolute_difference_as_percent_of_the_mean_size": 34.1, "mean_absolute_difference_in_changes_between_members_as_percent_of_their_mean_size": 12.4}, "HSE06 against r²SCAN+rVV10": {"on_each_member's_sign": {"agree": 6, "disagree": 0}, "on_each_pair's_order": {"agree": 13, "disagree": 1, "too_close_to_tell": 1}, "mean_difference": 8.65, "mean_absolute_difference_as_percent_of_the_mean_size": 2.8, "mean_absolute_difference_in_changes_between_members_as_percent_of_their_mean_size": 7.6}}}, {"quantity": "the wurtzite phase's gap, in eV", "methods_and_checks": ["DFT, from structures that the learned potential PET-MAD proposed. Each semilocal functional has its own relaxations, and any other method is a single point on those of r²SCAN+rVV10. The gap counts a defect's level. The nearest checks against measurements follow. The HSE06 gap, against AlScN, AlBN, AlYN and ZnMgO films: 12% off on 13 values (mark 10%); the changes are 39% off; 7 of 8 go the right way. This missed our marks."], "members": [{"member": "Ti", "r²SCAN+rVV10": 1.42, "r²SCAN": 1.43, "PBEsol": 1.22, "LDA": 1.2, "HSE06": 2.33}, {"member": "Zr", "r²SCAN+rVV10": 1.81, "r²SCAN": 1.83, "PBEsol": 1.51, "LDA": 1.47, "HSE06": 2.6}, {"member": "Hf", "r²SCAN+rVV10": 2.11, "r²SCAN": 2.13, "PBEsol": 1.76, "LDA": 1.72, "HSE06": 2.91}, {"member": "Si", "r²SCAN+rVV10": 3.0, "r²SCAN": 2.99, "PBEsol": 2.42, "LDA": 2.65, "HSE06": 3.77}, {"member": "Ge", "r²SCAN+rVV10": 2.21, "r²SCAN": 2.2, "PBEsol": 1.73, "LDA": 1.91, "HSE06": 3.06}, {"member": "Sn", "r²SCAN+rVV10": 1.51, "r²SCAN": 1.52, "PBEsol": 1.09, "LDA": 1.23, "HSE06": 2.32}], "agreement": {"margin": 0.03, "all methods": {"on_each_member's_sign": {"agree": 6, "disagree": 0}, "on_each_pair's_order": {"agree": 13, "disagree": 1, "too_close_to_tell": 1}}, "r²SCAN against r²SCAN+rVV10": {"on_each_member's_sign": {"agree": 6, "disagree": 0}, "on_each_pair's_order": {"agree": 15, "disagree": 0}, "mean_difference": 0.00667, "mean_absolute_difference_as_percent_of_the_mean_size": 0.7, "mean_absolute_difference_in_changes_between_members_as_percent_of_their_mean_size": 2.3}, "PBEsol against r²SCAN+rVV10": {"on_each_member's_sign": {"agree": 6, "disagree": 0}, "on_each_pair's_order": {"agree": 13, "disagree": 1, "too_close_to_tell": 1}, "mean_difference": -0.388, "mean_absolute_difference_as_percent_of_the_mean_size": 19.3, "mean_absolute_difference_in_changes_between_members_as_percent_of_their_mean_size": 24.4}, "LDA against r²SCAN+rVV10": {"on_each_member's_sign": {"agree": 6, "disagree": 0}, "on_each_pair's_order": {"agree": 14, "disagree": 0, "too_close_to_tell": 1}, "mean_difference": -0.313, "mean_absolute_difference_as_percent_of_the_mean_size": 15.6, "mean_absolute_difference_in_changes_between_members_as_percent_of_their_mean_size": 10.7}, "HSE06 against r²SCAN+rVV10": {"on_each_member's_sign": {"agree": 6, "disagree": 0}, "on_each_pair's_order": {"agree": 14, "disagree": 0, "too_close_to_tell": 1}, "mean_difference": 0.822, "mean_absolute_difference_as_percent_of_the_mean_size": 40.9, "mean_absolute_difference_in_changes_between_members_as_percent_of_their_mean_size": 8.6}}}, {"quantity": "the barrier to uniform reversal by the layered hexagonal structure, in meV per formula unit", "methods_and_checks": ["DFT, from structures that the learned potential PET-MAD proposed. Each semilocal functional has its own relaxations, and any other method is a single point on those of r²SCAN+rVV10. A barrier is its top over the starting state, so it leaves out the larger climb from any lower structure on the way. Barriers have no measured values. The nearest checks against measurements follow, for r²SCAN+rVV10. The steepest slope of a uniform reversal's energy against its polarisation, in stress-free cells, against alloy films' coercive fields: 4.0 times as large on 9 values (mark 50%). This missed our marks. In clamped AlScN it's 6 times. Films switch by nuclei and moving walls. That slope's relative changes, against those of coercive fields: the changes are 39% off; 12 of 14 go the right way. This met our marks."], "members": [{"member": "Ti", "r²SCAN+rVV10": 166.5, "r²SCAN": 177.4, "PBEsol": 129.3, "LDA": 122.1, "HSE06": 168.5}, {"member": "Zr", "r²SCAN+rVV10": 169.9, "r²SCAN": 180.0, "PBEsol": 130.5, "LDA": 125.6, "HSE06": 167.1}, {"member": "Hf", "r²SCAN+rVV10": 166.0, "r²SCAN": 176.6, "PBEsol": 128.8, "LDA": 123.7, "HSE06": 164.9}, {"member": "Si", "r²SCAN+rVV10": 273.7, "r²SCAN": 284.0, "PBEsol": 226.5, "LDA": 222.9, "HSE06": 271.6}, {"member": "Ge", "r²SCAN+rVV10": 270.9, "r²SCAN": 281.8, "PBEsol": 227.6, "LDA": 224.9, "HSE06": 272.2}, {"member": "Sn", "r²SCAN+rVV10": 240.6, "r²SCAN": 251.2, "PBEsol": 204.4, "LDA": 201.8, "HSE06": 242.5}], "agreement": {"margin": 2.0, "all methods": {"on_each_member's_sign": {"agree": 6, "disagree": 0}, "on_each_pair's_order": {"agree": 11, "disagree": 0, "too_close_to_tell": 4}}, "r²SCAN against r²SCAN+rVV10": {"on_each_member's_sign": {"agree": 6, "disagree": 0}, "on_each_pair's_order": {"agree": 14, "disagree": 0, "too_close_to_tell": 1}, "mean_difference": 10.6, "mean_absolute_difference_as_percent_of_the_mean_size": 4.9, "mean_absolute_difference_in_changes_between_members_as_percent_of_their_mean_size": 0.6}, "PBEsol against r²SCAN+rVV10": {"on_each_member's_sign": {"agree": 6, "disagree": 0}, "on_each_pair's_order": {"agree": 11, "disagree": 0, "too_close_to_tell": 4}, "mean_difference": -40.1, "mean_absolute_difference_as_percent_of_the_mean_size": 18.7, "mean_absolute_difference_in_changes_between_members_as_percent_of_their_mean_size": 8.2}, "LDA against r²SCAN+rVV10": {"on_each_member's_sign": {"agree": 6, "disagree": 0}, "on_each_pair's_order": {"agree": 12, "disagree": 0, "too_close_to_tell": 3}, "mean_difference": -44.4, "mean_absolute_difference_as_percent_of_the_mean_size": 20.7, "mean_absolute_difference_in_changes_between_members_as_percent_of_their_mean_size": 7.7}, "HSE06 against r²SCAN+rVV10": {"on_each_member's_sign": {"agree": 6, "disagree": 0}, "on_each_pair's_order": {"agree": 12, "disagree": 0, "too_close_to_tell": 3}, "mean_difference": -0.133, "mean_absolute_difference_as_percent_of_the_mean_size": 0.9, "mean_absolute_difference_in_changes_between_members_as_percent_of_their_mean_size": 4.2}}}, {"quantity": "the barrier on the lowest free path found, in meV per formula unit", "methods_and_checks": ["DFT, from structures that the learned potential PET-MAD proposed. Each semilocal functional has its own relaxations, and any other method is a single point on those of r²SCAN+rVV10. A barrier is its top over the starting state, so it leaves out the larger climb from any lower structure on the way. On a free path the rows of atoms needn't reverse in step, so its barrier depends on the cell's size. The main method is r²SCAN+rVV10. The other methods have only the saddle that is highest in the main one. Barriers have no measured values. The nearest checks against measurements follow, for r²SCAN+rVV10. The steepest slope of a uniform reversal's energy against its polarisation, in stress-free cells, against alloy films' coercive fields: 4.0 times as large on 9 values (mark 50%). This missed our marks. In clamped AlScN it's 6 times. Films switch by nuclei and moving walls. That slope's relative changes, against those of coercive fields: the changes are 39% off; 12 of 14 go the right way. This met our marks."], "members": [{"member": "Ti", "r²SCAN+rVV10": 58.1, "r²SCAN": 55.9, "PBEsol": 56.3, "LDA": 58.3, "HSE06": 55.6}, {"member": "Zr", "r²SCAN+rVV10": 54.4, "r²SCAN": 51.3, "PBEsol": 52.3, "LDA": 55.0, "HSE06": 50.4}, {"member": "Hf", "r²SCAN+rVV10": 61.4, "r²SCAN": 59.3, "PBEsol": 57.5, "LDA": 59.5, "HSE06": 58.5}, {"member": "Si", "r²SCAN+rVV10": 68.7, "r²SCAN": 64.7, "PBEsol": 67.3, "LDA": 70.9, "HSE06": 64.5}, {"member": "Ge", "r²SCAN+rVV10": 66.5, "r²SCAN": 63.3, "PBEsol": 64.9, "LDA": 67.8, "HSE06": 63.5}, {"member": "Sn", "r²SCAN+rVV10": 70.0, "r²SCAN": 67.2, "PBEsol": 67.6, "LDA": 70.3, "HSE06": 66.7}], "agreement": {"margin": 2.0, "all methods": {"on_each_member's_sign": {"agree": 6, "disagree": 0}, "on_each_pair's_order": {"agree": 12, "disagree": 0, "too_close_to_tell": 3}}, "r²SCAN against r²SCAN+rVV10": {"on_each_member's_sign": {"agree": 6, "disagree": 0}, "on_each_pair's_order": {"agree": 13, "disagree": 0, "too_close_to_tell": 2}, "mean_difference": -2.9, "mean_absolute_difference_as_percent_of_the_mean_size": 4.6, "mean_absolute_difference_in_changes_between_members_as_percent_of_their_mean_size": 11.1}, "PBEsol against r²SCAN+rVV10": {"on_each_member's_sign": {"agree": 6, "disagree": 0}, "on_each_pair's_order": {"agree": 13, "disagree": 0, "too_close_to_tell": 2}, "mean_difference": -2.2, "mean_absolute_difference_as_percent_of_the_mean_size": 3.5, "mean_absolute_difference_in_changes_between_members_as_percent_of_their_mean_size": 13.2}, "LDA against r²SCAN+rVV10": {"on_each_member's_sign": {"agree": 6, "disagree": 0}, "on_each_pair's_order": {"agree": 13, "disagree": 0, "too_close_to_tell": 2}, "mean_difference": 0.45, "mean_absolute_difference_as_percent_of_the_mean_size": 1.7, "mean_absolute_difference_in_changes_between_members_as_percent_of_their_mean_size": 21.0}, "HSE06 against r²SCAN+rVV10": {"on_each_member's_sign": {"agree": 6, "disagree": 0}, "on_each_pair's_order": {"agree": 13, "disagree": 0, "too_close_to_tell": 2}, "mean_difference": -3.32, "mean_absolute_difference_as_percent_of_the_mean_size": 5.2, "mean_absolute_difference_in_changes_between_members_as_percent_of_their_mean_size": 10.5}}}, {"quantity": "the polarisation that reverses by the layered hexagonal structure, in μC/cm²", "methods_and_checks": ["DFT, from structures that the learned potential PET-MAD proposed. Each semilocal functional has its own relaxations, and any other method is a single point on those of r²SCAN+rVV10. The nearest checks against measurements follow, for r²SCAN+rVV10. The polarisation, against the remanent one of AlScN, AlBN, AlYN, AlGdN, GaScN and ZnMgO films: 7% off on 15 values (mark 10%); the changes are 37% off; 6 of 6 go the right way. This met our marks."], "members": [{"member": "Ti", "r²SCAN+rVV10": 122.5, "r²SCAN": 122.4, "PBEsol": 121.3, "LDA": 122.7}, {"member": "Zr", "r²SCAN+rVV10": 115.2, "r²SCAN": 115.4, "PBEsol": 113.9, "LDA": 114.9}, {"member": "Hf", "r²SCAN+rVV10": 116.2, "r²SCAN": 116.3, "PBEsol": 115.1, "LDA": 116.3}, {"member": "Si", "r²SCAN+rVV10": 129.8, "r²SCAN": 129.5, "PBEsol": 128.7, "LDA": 130.7}, {"member": "Ge", "r²SCAN+rVV10": 128.3, "r²SCAN": 128.0, "PBEsol": 127.3, "LDA": 129.4}, {"member": "Sn", "r²SCAN+rVV10": 122.7, "r²SCAN": 122.5, "PBEsol": 122.0, "LDA": 123.8}], "agreement": {"margin": 0.3, "all methods": {"on_each_member's_sign": {"agree": 6, "disagree": 0}, "on_each_pair's_order": {"agree": 14, "disagree": 0, "too_close_to_tell": 1}}, "r²SCAN against r²SCAN+rVV10": {"on_each_member's_sign": {"agree": 6, "disagree": 0}, "on_each_pair's_order": {"agree": 14, "disagree": 0, "too_close_to_tell": 1}, "mean_difference": -0.1, "mean_absolute_difference_as_percent_of_the_mean_size": 0.2, "mean_absolute_difference_in_changes_between_members_as_percent_of_their_mean_size": 3.5}, "PBEsol against r²SCAN+rVV10": {"on_each_member's_sign": {"agree": 6, "disagree": 0}, "on_each_pair's_order": {"agree": 14, "disagree": 0, "too_close_to_tell": 1}, "mean_difference": -1.07, "mean_absolute_difference_as_percent_of_the_mean_size": 0.9, "mean_absolute_difference_in_changes_between_members_as_percent_of_their_mean_size": 3.3}, "LDA against r²SCAN+rVV10": {"on_each_member's_sign": {"agree": 6, "disagree": 0}, "on_each_pair's_order": {"agree": 14, "disagree": 0, "too_close_to_tell": 1}, "mean_difference": 0.517, "mean_absolute_difference_as_percent_of_the_mean_size": 0.5, "mean_absolute_difference_in_changes_between_members_as_percent_of_their_mean_size": 9.8}}}]}